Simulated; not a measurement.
{"formula": "Tl3Ho3US8", "space_group": "R-3m", "property": "refractive index and optical absorption", "method": {"name": "r²SCAN+rVV10 by independent particles, moved to HSE06's gap, without excitons, local fields, phonons or spin–orbit coupling", "program": "Our DFT code (and our DFT code for the ground state's spin–orbit coupling)", "known_error": "We have no test on magnets or with 4f electrons held in the core, and in our tests on 54 other crystals with direct gaps over 1.2 eV, it missed the refractive index measured below the gap by 3% on average."}, "notes": ["Spin–orbit coupling, which is left out, splits a partly filled f shell, and may change the gap and this spectrum markedly.", "The onsets share the error of HSE06's gap. We have no test on such magnets, and in our tests on four magnetic dioxides of actinides HSE06 missed the measured gap by 0.3 eV on average.", "The remaining notes are on the crystal's structure and ground state.", "Ho is calculated as trivalent, with its 4f electrons held in the core, so their moment and levels are left out. Its PAW file is pslibrary's, regenerated with an added f projector that was set by agreement with VASP.", "A partly filled 5f shell has several states in r²SCAN, and a calculation can end in one that is up to 0.1 eV per atom above the lowest, with another gap and another ranking of the magnetic orders.", "The ground state's moments on uranium are the spins alone, without the orbital moments that spin–orbit coupling brings. The real moments on uranium, and their order, may be quite different, or they may vanish.", "r²SCAN puts the filled 5f levels of uranium too high and the empty ones too low, so the real gap may be much wider than r²SCAN's.", "With spin–orbit coupling a gap in r²SCAN+rVV10 is usually too narrow, so it needn't be nearer the real one than the gap without.", "r²SCAN+rVV10 can choose the wrong magnetic order, or give one to a crystal that really has none."], "caution": "Some of these results are doubtful; see the notes after them.", "values": {"refractive_index_at_long_wavelengths": 2.36, "electronic_permittivity": 5.55, "refractive_index_at_589_nm": 2.47, "refractive_index_at_589_nm_by_polarisation": {"across c": 2.48, "along c": 2.45}, "birefringence_at_long_wavelengths": 0.013, "birefringence_at_589_nm": 0.048, "abbe_number": null, "onset_of_direct_absorption_at_1_per_μm_eV": 2.4, "onset_above_band_gap_eV": 0.23, "onset_of_direct_absorption_at_10_per_μm_eV": 4.34, "direct_absorption_at_589_nm_per_μm": 0, "efficiency_of_an_ideal_solar_cell_0.5_μm_thick_by_direct_absorption_percent": 7.0}, "structure": {"cell": {"a": 7.942, "c": 22.397}, "sites": [["Tl", "9d", 0.5, 0, 0.5], ["Ho", "9e", 0.5, 0, 0], ["U", "3a", 0, 0, 0], ["S", "6c", 0, 0, 0.2675], ["S", "18h", 0.1661, 0.8339, 0.0656]], "relaxed_in": "r²SCAN+rVV10", "starting_structure": "a calculated one from the Alexandria database"}, "ground_state": {"method": "r²SCAN+rVV10", "program": "Our DFT code, and our DFT code for spin–orbit coupling", "energy_above_hull_meV_per_atom": 25, "magnetic_order_without_4f_moments": "antiferromagnetic"}, "notes_on_the_results": {"notes": ["Every transition is moved up by 1.44 eV, which makes the least direct gap 2.38 eV, as in HSE06. The band gap in HSE06 is 2.17 eV, and without phonons nothing is absorbed between the two.", "The transition across r²SCAN+rVV10's least direct gap is forbidden or nearly so: its Kane energy 2|p|²/m is under 0.01 eV. The first transition at that point whose mean Kane energy is 1 eV or more lies 2.94 eV higher.", "Some polarisation reaches 1 per μm at 2.38 eV, and each has done so by 2.99 eV. But they don't all reach it at once until 3.17 eV. By axis, it is first reached at 2.40 eV across c and 2.44 eV along c.", "Up to 9 eV, the mean ε₂, smoothed by 0.1 eV, has peaks of 0.26 at 2.5 eV, 0.71 at 3.3 eV and 11 at 6.6 eV.", "The mean index rises by 0.0200 from 656 to 486 nm, for an Abbe number of 73.6, which doesn't count, since the crystal absorbs at or near those wavelengths.", "The mean indices, the absorption, its onsets and the efficiency are from n and k averaged over the three principal polarisations, whose permittivities are the eigenvalues of the complex tensor. The electronic permittivity is the mean of those eigenvalues in the static limit, and so needn't be the mean index squared. At 589 nm the three polarisations have indices of 2.45, 2.47 and 2.50. The calculated state has less symmetry than the space group, so the principal polarisations aren't those that the space group singles out, and this spectrum is that of one domain. A figure across c is from ε averaged over that plane.", "Sunlight (AM1.5G) offers 11.1 mA/cm² above the band gap of 2.17 eV, of which a film 500 nm thick on a mirror, with no reflection at its front, absorbs 4.1 by direct transitions. With only the radiative loss of a perfect absorber with that gap, a film's efficiency would be 7.0%. That is as uncertain as the absorption near the edge.", "The shift exceeds the gap that it corrects, so the strength of the absorption near the edge is uncertain. Where that absorption is strong, the index is uncertain too, even at long wavelengths. In a magnet one shift for all transitions is crude, and those within an ion's own shell, which colour many such crystals, are missing. Its magnetic order, with its orbitals, has less symmetry than the given structure, and so adds to any difference between polarisations. Domains, or warmth, would average that part out. With Tl and uranium, spin–orbit coupling could lower the edge by anything from almost nothing to about 1.2 eV, and no value from this spectrum is corrected for that. If p, d or f levels of Tl and uranium form a band edge, spin–orbit coupling mixes them, which can brighten a weak or forbidden transition, though not one that parity forbids, and can shrink the spread between polarisations. The 4f electrons of Ho are held in the core, so every transition from or to them is missing, and the real crystal can absorb light below these onsets. r²SCAN+rVV10 misplaces the f levels of uranium, so the transitions from or to them are unreliable.", "The order of its spins splits polarisations that the given structure makes alike, so the spread of the onsets is unsure, and the birefringence may owe something to that order.", "The remaining notes are on the crystal's structure and ground state.", "A distortion to a lower symmetry strains the crystal by up to 0.3%, which is averaged out in the structure that is given.", "The earlier builds can't add it with PAW files that hold 4f electrons in the core. The runs started from the ground state's moments, but not from its filling of the f orbitals, and may have ended in another. The two runs' gaps are 0.82 eV with the coupling and 0.93 eV without it, and the gap that is given adds that change to the ground state's own. The run with the coupling was started afresh, and also from the state without it. They ended up to 0.4 meV per atom apart, and the lowest is given, though there may be lower states. The spins' common axis was held where it started, and another may be lower in energy."]}, "run_times": {"this_property": ["Our DFT code, HSE06 single point with band energies, 2 runs (30 atoms, 12 k-points, bands at 6 k-points, spin-polarised): 63 min to 1.8 h each on 32 vCPUs (AMD EPYC).", "Our DFT code, PBEsol+U single point, 2 runs (30 atoms, 4 k-points, spin-polarised): 20 to 87 s each on 4 vCPUs (AMD EPYC).", "Our DFT code, PBEsol+U single point (30 atoms, 4 k-points, spin-polarised): 1.9 min on 16 vCPUs (AMD EPYC).", "Our DFT code, PBEsol+U search for the lowest filling of the orbitals (30 atoms, 4 k-points, spin-polarised, light settings): 4.0 min on 4 vCPUs (AMD EPYC).", "Our DFT code, r²SCAN+rVV10 single point with independent-particle optics, with its SCF unconverged, 4 runs (30 atoms, 60 k-points, spin-polarised): from 13 min (1 k-point for the optics, 100 empty bands) to 29 min (199 empty bands) on 16 vCPUs, summing to 83 min.", "Our DFT code, r²SCAN+rVV10 single point with independent-particle optics, 2 runs (30 atoms, 60 k-points, spin-polarised): 18 min (1 k-point for the optics, 100 empty bands) and 78 min (199 empty bands, k·p interpolation between the k-points) on 32 vCPUs.", "Together these used 167 vCPU-hours."]}}